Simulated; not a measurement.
{"material": "amorphous Pr₀.₆Al₀.₄O₁.₅ on Si", "family": "amorphous insulators on silicon, germanium and other cubic channels", "design": {"channel": "Si", "host": "Pr", "guest": "Al", "share": 0.4, "nitrogen": 0}, "what": "one periodic stack of amorphous Pr₀.₆Al₀.₄O₁.₅ and Si(001), with two interfaces", "formula": "Al18Pr28O85Si88", "method": "A stack is periodic, with two abrupt interfaces on Si(001), and has no native oxide, interlayer, hydrogen or fixed charge. The insulator has just enough extra anions to take the electrons of the faces' cut bonds. The insulator was melted and quenched between the faces by the learned potential PET-MAD, with every mass set to 25 u, under restraints that keep the channel whole, its back bonds free of anions, the anions apart and the film unpolarised. Then r²SCAN relaxed it for up to about eight steps at one k-point, with the channel's inner planes held, and lined up the two sides by the potentials at their atoms. The insulator's edges are medians over 6 cells of the glass alone, which PET-MAD quenched and r²SCAN relaxed. They are from PBE0 with 1/ε∞ of exact exchange, in one snapshot of PET-MAD's zero-point and 300 K vibrations. The channel's edges are HSE06's at r²SCAN's lattice, with the valence edge raised as spin–orbit coupling raises r²SCAN's. The code is our DFT code, but for the channel's lattice and spin–orbit shift and the glass's ε∞, which are VASP's.", "check_against_measurements": {"summary": "This method failed its check, against internal photoemission from one group on 12 channels and photoemission from seven groups on silicon. Between channels, a change in the insulator's conduction edge over the channel's valence edge was 0.68 eV off (root mean square), where 0.5 was allowed and predicting no change gives 0.70. A change of insulator was 0.69 eV off for electrons, against 0.64, and 0.87 for holes, against 0.92. Without silica, both were about twice as far off as predicting no change. Against internal photoemission, the conduction edges of insulators other than silica lay 0.5 eV too low on silicon, on average, and 0.5 eV too high on germanium. Barriers for holes were 0.7 eV too high on average, and Al₂O₃'s and HfO₂'s on silicon 0.9 to 2.3 eV too high. Nine of the alloy channels weren't compared, SiGe among them. The channel's gap, which the barrier for electrons subtracts, is unchecked, as are the density, the permittivity and the bonds.", "properties": {}}, "known_limit": "Where our DFT code holds a lanthanide's 4f shell in the core, it uses pslibrary's PAW files with an added f projector. That projector was set by agreement with VASP, so a repeat in VASP isn't wholly independent.", "caveats": ["The potential feels no long-range field, and it sets where the ions near the interface end up, and so the interface's dipole. Melting eight pairs again in r²SCAN moved their mean barriers by up to 0.7 eV, and the standard errors leave that out.", "A stack has a gap if r²SCAN gives it over 0.3 eV at its one k-point. The others are averaged in, and the mean is unsound if they are the majority.", "The learned potential treated Pr as La. DFT has Pr with its 4f shell in the core, so the edges leave out any 4f levels.", "By our own rule, a cell is partly crystallised if its cations' strongest Bragg peak is over half a perfect crystal's. Glassy ones have 0.15 to 0.4 of it, and some lie between.", "The hybrid's gaps of these glasses can miss those of real films by about 2 eV either way. Silica's is 9.9 eV against a measured 8.9 (Afanas'ev and Stesmans, 2000)."], "this_stack": {"electron_barrier_ev": 2.014, "hole_barrier_ev": 2.619, "r2scan_gap_at_one_k_point_ev": 1.264}, "mean_of_all_stacks": {"electron_barrier_ev": 1.783, "hole_barrier_ev": 2.85, "percent_with_a_gap": 100.0}, "partly_crystallised": false, "strongest_bragg_peak_of_the_cations": 0.266, "mean_atom_of_the_channel_faces": {"bonds_to_insulator_anions": 2.062, "bonds_to_insulator_cations": 0.0, "bonds_along_the_face": 0.0, "share_with_under_four_bonds": 0.0}, "largest_force_left_ev_angstrom": 0.389, "quench_ps": 13.8, "structure_from_learned_potential": {"lattice_angstrom": [[10.88, 0.0, 0.0], [0.0, 10.88, 0.0], [0.0, 0.0, 32.035]], "sites_fractional": [["Si", 0.9872, 0.9831, 0.419], ["Si", 0.2815, 0.2691, 0.4198], ["Si", 0.9833, 0.4711, 0.4251], ["Si", 0.2762, 0.7703, 0.4235], ["Si", 0.482, 0.9868, 0.429], ["Si", 0.7799, 0.2574, 0.4254], ["Si", 0.4841, 0.4853, 0.425], ["Si", 0.774, 0.7698, 0.4234], ["Si", 0.129, 0.374, 0.382], ["Si", 0.3864, 0.1242, 0.3809], ["Si", 0.1318, 0.8727, 0.3806], ["Si", 0.3805, 0.6265, 0.3819], ["Si", 0.6314, 0.3725, 0.3854], ["Si", 0.8801, 0.1263, 0.3794], ["Si", 0.6248, 0.8788, 0.3853], ["Si", 0.8783, 0.6205, 0.383], ["Si", 0.0046, 0.252, 0.3387], ["Si", 0.2532, 0.0032, 0.3394], ["Si", 0.0024, 0.7473, 0.3397], ["Si", 0.2505, 0.5035, 0.3399], ["Si", 0.5079, 0.2523, 0.3397], ["Si", 0.7479, 0.0007, 0.3401], ["Si", 0.5046, 0.7528, 0.3403], ["Si", 0.7491, 0.4998, 0.3407], ["Si", 0.125, 0.125, 0.2972], ["Si", 0.375, 0.375, 0.2972], ["Si", 0.125, 0.625, 0.2972], ["Si", 0.375, 0.875, 0.2972], ["Si", 0.625, 0.125, 0.2972], ["Si", 0.875, 0.375, 0.2972], ["Si", 0.625, 0.625, 0.2972], ["Si", 0.875, 0.875, 0.2972], ["Si", 0.0, 0.0, 0.2547], ["Si", 0.25, 0.25, 0.2547], ["Si", 0.0, 0.5, 0.2547], ["Si", 0.25, 0.75, 0.2547], ["Si", 0.5, 0.0, 0.2547], ["Si", 0.75, 0.25, 0.2547], ["Si", 0.5, 0.5, 0.2547], ["Si", 0.75, 0.75, 0.2547], ["Si", 0.125, 0.375, 0.2123], ["Si", 0.375, 0.125, 0.2123], ["Si", 0.125, 0.875, 0.2123], ["Si", 0.375, 0.625, 0.2123], ["Si", 0.625, 0.375, 0.2123], ["Si", 0.875, 0.125, 0.2123], ["Si", 0.625, 0.875, 0.2123], ["Si", 0.875, 0.625, 0.2123], ["Si", 0.0, 0.25, 0.1698], ["Si", 0.25, 0.0, 0.1698], ["Si", 0.0, 0.75, 0.1698], ["Si", 0.25, 0.5, 0.1698], ["Si", 0.5, 0.25, 0.1698], ["Si", 0.75, 0.0, 0.1698], ["Si", 0.5, 0.75, 0.1698], ["Si", 0.75, 0.5, 0.1698], ["Si", 0.125, 0.125, 0.1274], ["Si", 0.375, 0.375, 0.1274], ["Si", 0.125, 0.625, 0.1274], ["Si", 0.375, 0.875, 0.1274], ["Si", 0.625, 0.125, 0.1274], ["Si", 0.875, 0.375, 0.1274], ["Si", 0.625, 0.625, 0.1274], ["Si", 0.875, 0.875, 0.1274], ["Si", 0.0002, 0.9997, 0.0858], ["Si", 0.2532, 0.2506, 0.0825], ["Si", 0.9985, 0.4999, 0.0843], ["Si", 0.2529, 0.7492, 0.0847], ["Si", 0.4997, 0.9991, 0.0829], ["Si", 0.7488, 0.2551, 0.0849], ["Si", 0.4972, 0.5012, 0.0835], ["Si", 0.7501, 0.7522, 0.086], ["Si", 0.1311, 0.387, 0.0412], ["Si", 0.3713, 0.116, 0.0372], ["Si", 0.1217, 0.8686, 0.0439], ["Si", 0.3805, 0.6345, 0.0399], ["Si", 0.6211, 0.3739, 0.0406], ["Si", 0.8829, 0.1358, 0.0448], ["Si", 0.6414, 0.8847, 0.042], ["Si", 0.8697, 0.6255, 0.0433], ["Si", 0.0314, 0.2343, 0.0026], ["Si", 0.2163, 0.0038, 0.9974], ["Si", 0.9698, 0.7722, 0.0023], ["Si", 0.2562, 0.5107, 0.9968], ["Si", 0.5291, 0.2143, 0.9995], ["Si", 0.7772, 0.0087, 0.9991], ["Si", 0.5333, 0.7453, 0.0013], ["Si", 0.7242, 0.5293, 0.0006], ["O", 0.7141, 0.4218, 0.5259], ["O", 0.1848, 0.0809, 0.5336], ["Al", 0.0801, 0.6309, 0.923], ["Pr", 0.2263, 0.9121, 0.6424], ["O", 0.6281, 0.1605, 0.5587], ["O", 0.5429, 0.2437, 0.7872], ["Al", 0.3934, 0.3118, 0.8021], ["O", 0.7085, 0.8298, 0.8836], ["O", 0.2889, 0.2546, 0.909], ["O", 0.6399, 0.1123, 0.9903], ["O", 0.5192, 0.2563, 0.9494], ["O", 0.2666, 0.1476, 0.6372], ["Al", 0.5263, 0.1077, 0.8198], ["Pr", 0.0092, 0.9706, 0.9196], ["O", 0.9402, 0.1738, 0.5365], ["O", 0.0233, 0.2837, 0.8195], ["O", 0.8923, 0.6234, 0.5426], ["O", 0.2254, 0.7185, 0.4677], ["Pr", 0.9194, 0.3889, 0.5261], ["O", 0.1327, 0.7617, 0.6954], ["Pr", 0.3385, 0.7803, 0.9113], ["Pr", 0.75, 0.8977, 0.8168], ["O", 0.9899, 0.7702, 0.6118], ["O", 0.4526, 0.2388, 0.6975], ["Pr", 0.358, 0.6758, 0.7934], ["O", 0.8967, 0.684, 0.8275], ["Pr", 0.8802, 0.7772, 0.6799], ["O", 0.1344, 0.6773, 0.544], ["O", 0.5501, 0.9725, 0.7912], ["O", 0.6138, 0.5907, 0.6078], ["Pr", 0.072, 0.3189, 0.89], ["O", 0.0999, 0.4359, 0.6856], ["Al", 0.9422, 0.9127, 0.5901], ["Pr", 0.7646, 0.2709, 0.9437], ["O", 0.2434, 0.1992, 0.4614], ["O", 0.6628, 0.3434, 0.6461], ["O", 0.8697, 0.0677, 0.7872], ["O", 0.1254, 0.803, 0.7931], ["O", 0.1488, 0.3435, 0.5286], ["Pr", 0.5657, 0.2893, 0.5037], ["O", 0.1478, 0.0866, 0.873], ["O", 0.805, 0.0437, 0.9469], ["Pr", 0.3762, 0.8945, 0.5244], ["O", 0.7687, 0.2005, 0.7181], ["O", 0.8345, 0.4525, 0.779], ["O", 0.3896, 0.4441, 0.6311], ["O", 0.4295, 0.4651, 0.8162], ["Al", 0.9827, 0.4433, 0.6462], ["Pr", 0.7976, 0.2639, 0.8198], ["O", 0.8651, 0.2541, 0.8846], ["O", 0.6295, 0.6381, 0.984], ["O", 0.9452, 0.6638, 0.7437], ["O", 0.1308, 0.7311, 0.8811], ["O", 0.0392, 0.0229, 0.4636], ["O", 0.0352, 0.0238, 0.6132], ["O", 0.9424, 0.2906, 0.633], ["O", 0.3755, 0.6954, 0.631], ["O", 0.989, 0.7347, 0.952], ["Al", 0.8326, 0.6145, 0.7811], ["O", 0.6633, 0.7987, 0.688], ["O", 0.337, 0.3953, 0.9815], ["O", 0.1158, 0.1153, 0.9862], ["O", 0.4514, 0.6846, 0.8571], ["Pr", 0.26, 0.5296, 0.5144], ["O", 0.7799, 0.4812, 0.9565], ["O", 0.5145, 0.0318, 0.4761], ["O", 0.5886, 0.0669, 0.6494], ["O", 0.5248, 0.529, 0.4709], ["Pr", 0.4918, 0.0283, 0.7203], ["Pr", 0.9964, 0.7372, 0.4904], ["Pr", 0.7895, 0.1368, 0.6427], ["O", 0.6492, 0.1013, 0.8557], ["O", 0.7564, 0.7249, 0.4711], ["Pr", 0.286, 0.5827, 0.6827], ["O", 0.4908, 0.817, 0.9588], ["Pr", 0.6197, 0.3464, 0.722], ["O", 0.2029, 0.5902, 0.9559], ["O", 0.6465, 0.5452, 0.6964], ["O", 0.9581, 0.9174, 0.5346], ["O", 0.699, 0.6996, 0.7693], ["O", 0.8889, 0.8959, 0.9935], ["O", 0.7301, 0.1875, 0.4663], ["O", 0.3755, 0.3804, 0.4371], ["O", 0.8885, 0.9843, 0.6972], ["O", 0.5755, 0.845, 0.5421], ["O", 0.8829, 0.3637, 0.4414], ["Al", 0.6988, 0.5039, 0.6454], ["O", 0.1941, 0.5884, 0.756], ["Al", 0.306, 0.1156, 0.8821], ["Pr", 0.6511, 0.6261, 0.5291], ["O", 0.2741, 0.0594, 0.7449], ["Al", 0.0978, 0.7173, 0.7466], ["Al", 0.0319, 0.0556, 0.5167], ["O", 0.0512, 0.4928, 0.5986], ["Pr", 0.7876, 0.6234, 0.8964], ["O", 0.451, 0.6648, 0.7325], ["Al", 0.0146, 0.6391, 0.58], ["Al", 0.504, 0.5264, 0.8616], ["Pr", 0.5525, 0.8618, 0.6249], ["Al", 0.4487, 0.5729, 0.6046], ["O", 0.3769, 0.1705, 0.8344], ["O", 0.3689, 0.9335, 0.5887], ["O", 0.0326, 0.523, 0.4697], ["O", 0.2175, 0.9304, 0.9528], ["Pr", 0.1161, 0.0804, 0.7971], ["O", 0.432, 0.4795, 0.9061], ["O", 0.6638, 0.5012, 0.8622], ["Pr", 0.2368, 0.2254, 0.7047], ["O", 0.4019, 0.9057, 0.6771], ["O", 0.4005, 0.9861, 0.8912], ["Pr", 0.0508, 0.4131, 0.7608], ["Pr", 0.6041, 0.9798, 0.9177], ["Al", 0.2477, 0.2207, 0.5146], ["Pr", 0.1091, 0.2184, 0.5964], ["O", 0.3834, 0.2642, 0.5396], ["O", 0.3763, 0.8778, 0.4383], ["Al", 0.6101, 0.6831, 0.7221], ["O", 0.428, 0.5898, 0.5503], ["O", 0.7854, 0.941, 0.5993], ["Pr", 0.7169, 0.0074, 0.527], ["O", 0.9781, 0.2829, 0.9583], ["O", 0.2593, 0.3205, 0.7721], ["O", 0.0328, 0.188, 0.7365], ["O", 0.9939, 0.52, 0.8987], ["O", 0.9625, 0.9122, 0.8536], ["Al", 0.0322, 0.7745, 0.838], ["Pr", 0.4739, 0.233, 0.6187], ["Al", 0.8909, 0.105, 0.7337], ["O", 0.8561, 0.5445, 0.6501], ["O", 0.8838, 0.8757, 0.4313], ["Al", 0.3943, 0.3515, 0.9334]]}, "structure_after_r2scan": {"lattice_angstrom": [[10.88, 0.0, 0.0], [0.0, 10.88, 0.0], [0.0, 0.0, 32.035]], "sites_fractional": [["Si", 0.9772, 0.9808, 0.421], ["Si", 0.2726, 0.2692, 0.4207], ["Si", 0.9836, 0.4726, 0.4235], ["Si", 0.2705, 0.7706, 0.4266], ["Si", 0.4786, 0.9843, 0.4304], ["Si", 0.7708, 0.2629, 0.4249], ["Si", 0.4794, 0.484, 0.426], ["Si", 0.7711, 0.7624, 0.4246], ["Si", 0.1259, 0.3734, 0.3807], ["Si", 0.3808, 0.1226, 0.3827], ["Si", 0.1281, 0.8753, 0.3831], ["Si", 0.3752, 0.6276, 0.3837], ["Si", 0.6246, 0.3742, 0.3846], ["Si", 0.8717, 0.1242, 0.3806], ["Si", 0.6214, 0.8749, 0.3867], ["Si", 0.877, 0.6209, 0.3822], ["Si", 0.0002, 0.2479, 0.3389], ["Si", 0.2508, 0.0015, 0.3399], ["Si", 0.0027, 0.7487, 0.34], ["Si", 0.2501, 0.5032, 0.3398], ["Si", 0.5035, 0.2492, 0.34], ["Si", 0.7443, 0.9973, 0.3403], ["Si", 0.5019, 0.7506, 0.3408], ["Si", 0.7479, 0.4986, 0.3402], ["Si", 0.125, 0.125, 0.2972], ["Si", 0.375, 0.375, 0.2972], ["Si", 0.125, 0.625, 0.2972], ["Si", 0.375, 0.875, 0.2972], ["Si", 0.625, 0.125, 0.2972], ["Si", 0.875, 0.375, 0.2972], ["Si", 0.625, 0.625, 0.2972], ["Si", 0.875, 0.875, 0.2972], ["Si", 0.0, 0.0, 0.2547], ["Si", 0.25, 0.25, 0.2547], ["Si", 0.0, 0.5, 0.2547], ["Si", 0.25, 0.75, 0.2547], ["Si", 0.5, 0.0, 0.2547], ["Si", 0.75, 0.25, 0.2547], ["Si", 0.5, 0.5, 0.2547], ["Si", 0.75, 0.75, 0.2547], ["Si", 0.125, 0.375, 0.2123], ["Si", 0.375, 0.125, 0.2123], ["Si", 0.125, 0.875, 0.2123], ["Si", 0.375, 0.625, 0.2123], ["Si", 0.625, 0.375, 0.2123], ["Si", 0.875, 0.125, 0.2123], ["Si", 0.625, 0.875, 0.2123], ["Si", 0.875, 0.625, 0.2123], ["Si", 0.0, 0.25, 0.1698], ["Si", 0.25, 0.0, 0.1698], ["Si", 0.0, 0.75, 0.1698], ["Si", 0.25, 0.5, 0.1698], ["Si", 0.5, 0.25, 0.1698], ["Si", 0.75, 0.0, 0.1698], ["Si", 0.5, 0.75, 0.1698], ["Si", 0.75, 0.5, 0.1698], ["Si", 0.125, 0.125, 0.1274], ["Si", 0.375, 0.375, 0.1274], ["Si", 0.125, 0.625, 0.1274], ["Si", 0.375, 0.875, 0.1274], ["Si", 0.625, 0.125, 0.1274], ["Si", 0.875, 0.375, 0.1274], ["Si", 0.625, 0.625, 0.1274], ["Si", 0.875, 0.875, 0.1274], ["Si", 0.9991, 0.9997, 0.0865], ["Si", 0.2503, 0.2521, 0.0819], ["Si", 0.9996, 0.4985, 0.0838], ["Si", 0.2513, 0.7496, 0.0852], ["Si", 0.4991, 0.9984, 0.0833], ["Si", 0.7474, 0.2554, 0.085], ["Si", 0.4958, 0.5012, 0.0834], ["Si", 0.749, 0.7518, 0.0861], ["Si", 0.1287, 0.3864, 0.0384], ["Si", 0.3643, 0.1108, 0.0382], ["Si", 0.1164, 0.8658, 0.045], ["Si", 0.3775, 0.6357, 0.0404], ["Si", 0.6163, 0.37, 0.0401], ["Si", 0.88, 0.133, 0.0458], ["Si", 0.6392, 0.8838, 0.0421], ["Si", 0.8655, 0.6212, 0.0437], ["Si", 0.0218, 0.2314, 0.002], ["Si", 0.2061, 0.0009, 0.9982], ["Si", 0.9639, 0.77, 0.0034], ["Si", 0.2597, 0.513, 0.9949], ["Si", 0.5238, 0.2032, 0.0013], ["Si", 0.7756, 0.0082, 0.9992], ["Si", 0.5283, 0.7459, 0.0017], ["Si", 0.7189, 0.527, 0.0005], ["O", 0.6799, 0.4068, 0.5331], ["O", 0.1492, 0.0912, 0.5371], ["Al", 0.0785, 0.6318, 0.9232], ["Pr", 0.2113, 0.8969, 0.6375], ["O", 0.5827, 0.1559, 0.5603], ["O", 0.5299, 0.2395, 0.7885], ["Al", 0.3753, 0.3013, 0.8019], ["O", 0.7084, 0.8228, 0.8852], ["O", 0.2741, 0.2578, 0.9099], ["O", 0.6375, 0.1044, 0.9929], ["O", 0.5071, 0.2322, 0.9508], ["O", 0.2452, 0.144, 0.638], ["Al", 0.5145, 0.1031, 0.8212], ["Pr", 0.0002, 0.9549, 0.918], ["O", 0.8948, 0.1511, 0.5381], ["O", 0.004, 0.2688, 0.8208], ["O", 0.8788, 0.5935, 0.5438], ["O", 0.2176, 0.7171, 0.4707], ["Pr", 0.8781, 0.3583, 0.5184], ["O", 0.1022, 0.7521, 0.6913], ["Pr", 0.328, 0.7892, 0.9102], ["Pr", 0.7342, 0.8868, 0.8156], ["O", 0.9508, 0.7628, 0.6106], ["O", 0.427, 0.232, 0.7005], ["Pr", 0.3305, 0.6486, 0.7916], ["O", 0.8868, 0.678, 0.827], ["Pr", 0.8644, 0.7698, 0.68], ["O", 0.1147, 0.6644, 0.547], ["O", 0.5427, 0.9708, 0.7917], ["O", 0.5865, 0.5928, 0.6087], ["Pr", 0.0505, 0.3136, 0.8901], ["O", 0.0659, 0.399, 0.6879], ["Al", 0.9145, 0.9086, 0.5901], ["Pr", 0.7448, 0.2709, 0.943], ["O", 0.2206, 0.2097, 0.4626], ["O", 0.6328, 0.341, 0.6475], ["O", 0.8491, 0.0562, 0.7869], ["O", 0.1184, 0.7767, 0.7918], ["O", 0.1015, 0.3401, 0.533], ["Pr", 0.5352, 0.2834, 0.5044], ["O", 0.1345, 0.0826, 0.8762], ["O", 0.7997, 0.0428, 0.9468], ["Pr", 0.3716, 0.8269, 0.5268], ["O", 0.7543, 0.1995, 0.7189], ["O", 0.8192, 0.4435, 0.7788], ["O", 0.3634, 0.4432, 0.6265], ["O", 0.4101, 0.454, 0.8164], ["Al", 0.9514, 0.4357, 0.6489], ["Pr", 0.7807, 0.2556, 0.8173], ["O", 0.8348, 0.2886, 0.8832], ["O", 0.6236, 0.6368, 0.986], ["O", 0.929, 0.6513, 0.7426], ["O", 0.1164, 0.7426, 0.8832], ["O", 0.0197, 0.0341, 0.465], ["O", 0.0122, 0.0134, 0.614], ["O", 0.9085, 0.2951, 0.6259], ["O", 0.3335, 0.693, 0.6284], ["O", 0.9866, 0.7292, 0.9541], ["Al", 0.817, 0.6063, 0.7811], ["O", 0.6485, 0.7906, 0.6849], ["O", 0.3479, 0.4051, 0.9789], ["O", 0.1095, 0.1143, 0.9871], ["O", 0.4191, 0.6686, 0.8595], ["Pr", 0.2335, 0.511, 0.5165], ["O", 0.7712, 0.4802, 0.9558], ["O", 0.5238, 0.0407, 0.4744], ["O", 0.5668, 0.0658, 0.6525], ["O", 0.5238, 0.5224, 0.472], ["Pr", 0.4648, 0.0169, 0.7224], ["Pr", 0.9803, 0.7211, 0.4931], ["Pr", 0.767, 0.1336, 0.6441], ["O", 0.6375, 0.0965, 0.8575], ["O", 0.7536, 0.7078, 0.4714], ["Pr", 0.2251, 0.5613, 0.6708], ["O", 0.4838, 0.8138, 0.9587], ["Pr", 0.5977, 0.3389, 0.7221], ["O", 0.2082, 0.5953, 0.9542], ["O", 0.6105, 0.5398, 0.6985], ["O", 0.9367, 0.9047, 0.5348], ["O", 0.6951, 0.7055, 0.7673], ["O", 0.8849, 0.8938, 0.9931], ["O", 0.7292, 0.2133, 0.4704], ["O", 0.3708, 0.3777, 0.4381], ["O", 0.8651, 0.982, 0.6956], ["O", 0.5754, 0.8307, 0.5423], ["O", 0.8781, 0.3687, 0.4387], ["Al", 0.6669, 0.5029, 0.6472], ["O", 0.1753, 0.5694, 0.7477], ["Al", 0.2927, 0.1164, 0.8836], ["Pr", 0.6427, 0.614, 0.5307], ["O", 0.2547, 0.0447, 0.7499], ["Al", 0.0822, 0.7033, 0.7431], ["Al", 0.0039, 0.0472, 0.5186], ["O", 0.056, 0.5163, 0.6158], ["Pr", 0.7835, 0.6134, 0.8927], ["O", 0.442, 0.6917, 0.7385], ["Al", 0.9936, 0.6284, 0.5827], ["Al", 0.4973, 0.5218, 0.8585], ["Pr", 0.5387, 0.8683, 0.6246], ["Al", 0.4218, 0.5785, 0.6033], ["O", 0.3643, 0.1653, 0.8357], ["O", 0.3522, 0.9231, 0.5849], ["O", 0.0359, 0.5181, 0.4685], ["O", 0.2031, 0.9264, 0.954], ["Pr", 0.0909, 0.072, 0.8002], ["O", 0.478, 0.44, 0.9033], ["O", 0.6556, 0.5293, 0.8493], ["Pr", 0.2132, 0.2039, 0.7073], ["O", 0.3805, 0.9029, 0.6748], ["O", 0.3913, 0.9891, 0.8935], ["Pr", 0.0328, 0.3993, 0.7607], ["Pr", 0.6004, 0.9737, 0.9178], ["Al", 0.2102, 0.2265, 0.516], ["Pr", 0.0818, 0.2081, 0.5985], ["O", 0.342, 0.2997, 0.536], ["O", 0.3744, 0.8752, 0.4434], ["Al", 0.5942, 0.6861, 0.7225], ["O", 0.4047, 0.6098, 0.5484], ["O", 0.7594, 0.9478, 0.5994], ["Pr", 0.6956, 0.0124, 0.5286], ["O", 0.9604, 0.2729, 0.958], ["O", 0.2387, 0.3122, 0.7736], ["O", 0.013, 0.1771, 0.739], ["O", 0.9986, 0.5191, 0.8979], ["O", 0.959, 0.9118, 0.8488], ["Al", 0.0228, 0.7682, 0.8364], ["Pr", 0.4497, 0.2306, 0.6212], ["Al", 0.8709, 0.097, 0.7336], ["O", 0.8253, 0.5375, 0.6532], ["O", 0.8811, 0.8675, 0.4347], ["Al", 0.3956, 0.3401, 0.9322]]}, "definitions": "The barrier for holes is the channel's valence edge less the insulator's, and that for electrons is the insulator's conduction edge less the channel's. By our own rule, the glass's valence edge passes over one filled level for every 20 anions, which in oxides usually puts it 0.2 to 0.7 eV under the highest, and with nitrogen can put it further. Its conduction edge passes over up to as many empty levels that are spread over fewer than ten atoms.", "run_times": ["r²SCAN and HSE06 on the channel's crystal in our DFT code (8 atoms): 26 s on 16 vCPUs (Intel Xeon).", "melt, quench and vibrations of the glass with PET-MAD, 6 runs (100 atoms): 1,958 to 5,308 s each on 4 vCPUs (AMD EPYC).", "r²SCAN relaxation of the glass in our DFT code, 6 runs (100 atoms): 185 to 759 s each on 16 vCPUs (AMD EPYC, Intel Xeon).", "levels of the glass in our DFT code, once with HSE06 and twice with dielectric-dependent PBE0, 6 runs (100 atoms): 222 to 476 s each on 16 vCPUs (AMD EPYC, Intel Xeon).", "melt and quench of the insulator on the channel with PET-MAD, 10 runs (219 atoms): 736 to 1,455 s each on 16 vCPUs (AMD EPYC, Intel Xeon).", "r²SCAN relaxation of the stack in our DFT code, 10 runs (219 atoms): 156 to 563 s each on 16 vCPUs (AMD EPYC, Intel Xeon)."]}